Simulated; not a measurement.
{"material": "Pmmn Ag₃Sn(001) on Fm-3m La(100)", "family": "joints between two conductors", "design": {"substrate": "La Fm-3m", "film": "Ag3Sn", "fit": 1}, "method": "One abrupt interface between two stoichiometric slabs in vacuum, at 0 K, with the film strained to the substrate. Indices are on the axes of each space group's standard setting. Each crystal was relaxed beforehand in r²SCAN+rVV10 in VASP. The learned potential PET-MAD ranked its faces and endings, and with D3 chose the arrangement, and but for magnetic metals and some other magnets set the film's thinning and inner displacements and each slab's far face, which DFT holds as they are. r²SCAN+rVV10 in our DFT code (PAW, 480 eV, dipole correction) relaxed up to 6 Å on each side of the interface, and the same atoms of each slab alone, for up to three pairs of endings. The values are those of the pair with the highest work of separation less the cost of its two cuts, which is the potential's less what the bare slabs gain in DFT.", "check_against_measurements": {"summary": "The works were compared with published values for 30 pairs. The 6 pairs of solid elements, whose values rest on estimated surface energies, were 0.27 J/m² off (root mean square), but the 24 of a metal on a carbide, nitride or boride, mostly measured as liquid drops and then raised by 28% (the median by which the solid metals' calculated surface energies exceed their liquids' measured surface tensions), were 1.3 J/m² too high on average, and their differences hardly beat predicting none (1.15 against 1.26 J/m²). The work functions of 41 faces, nearly all of elements, were 0.31 eV off, and 0.11 eV too low on average. Works between other compounds, and the distance, are unchecked. About a fifth of the library was added after this comparison: most of its magnets, ordered alloys and semimetals, every crystal of over 24 atoms, and those with Pr, Nd or a noble gas.", "properties": {"work of separation": {"bar": "missed, with an error in a change of 1.18 J/m², against a bar of 0.45 and 1.44 for predicting no change", "least_change_taken_as_resolved": "1.45 J/m²"}, "contact potential": {"bar": "missed, with an error in a change of 0.41 eV, against a bar of 0.30 and 0.82 for predicting no change", "least_change_taken_as_resolved": "0.45 eV"}}}, "warnings": ["Nothing tests how far the two crystals would react in time, or whether this interface could be grown. Other faces, endings or oxygen contents can give very different values."], "caution": "Some of these results are doubtful; see the notes after them.", "substrate": {"formula": "La", "space_group": "Fm-3m", "lattice_lengths_A": [5.255, 5.255, 5.255], "face": "(100)", "cells_in_the_ending": 1, "outer_planes_before_relaxing": "La, La at 2.6 Å", "bare_work_function_eV": 2.83}, "film": {"formula": "Ag3Sn", "space_group": "Pmmn", "lattice_lengths_A": [4.764, 6.022, 5.165], "face": "(001)", "cells_in_the_ending": 1, "outer_planes_before_relaxing": "AgSn, Ag₂ at 0.9 Å, Ag₂ at 2.6 Å", "on_the_relaxed_bare_face": "each element's outermost atom lies at a depth of 0.0 Å for Sn and 0.2 Å for Ag", "note": "The lattice lengths are the unstrained crystal's, and the bare levels the strained film's.", "bare_work_function_eV": 4.43}, "fit": "4 cells of Ag₃Sn(001) on 8 of La(100), with [1-10] along [011], in 110.4 Å² and 136 atoms; the film is strained by −0.2% and −3.5% in the plane and +2.6% along its normal", "values": {"work_of_separation_J_per_m2": 2.04, "shortest_distance_across_A": 3.03, "contact_potential_eV": 1.59}, "standard_errors": {}, "definitions": {"work_of_separation_J_per_m2": "The energy to part the interface into two relaxed slabs, with the film still strained.", "shortest_distance_across_A": "The shortest distance between an atom of the substrate and one of the film.", "contact_potential_eV": "The film's work function less the substrate's, on the bare faces that join."}, "search": ["the learned potential PET-MAD, with D3's dispersion, relaxed 32 placings, and has a work of separation of 2.14 J/m² for this one", "Ag₃Sn ends, before relaxing and in one cell of its face, in AgSn, Ag₂ at 0.9 Å, Ag₂ at 2.6 Å"], "other_endings": [], "bonding": "shortest distance across 3.03 Å (Ag–La, the film's atom first); contacts within 1.17 times their covalent radii and 0.7 Å of both atoms' shortest: Ag–La 20.8 per nm² at 3.03–3.85 Å, Sn–La 10.9 per nm² at 3.12–3.47 Å", "structure": {"cell_A": [[-7.431, 0.0, 0.0], [-3.716, -14.863, 0.0], [0.0, 0.0, 40.32]], "symbols": "La La La La La La La La La La La La La La La La La La La La La La La La La La La La La La La La La La La La La La La La Sn Ag Ag Ag Ag Ag Ag Sn Sn Ag Ag Ag Ag Ag Ag Sn Sn Ag Ag Ag Ag Ag Ag Sn Sn Ag Ag Ag Ag Ag Ag Sn Sn Ag Ag Ag Ag Ag Ag Sn Sn Ag Ag Ag Ag Ag Ag Sn Sn Ag Ag Ag Ag Ag Ag Sn Sn Ag Ag Ag Ag Ag Ag Sn Sn Ag Ag Ag Ag Ag Ag Sn Sn Ag Ag Ag Ag Ag Ag Sn Sn Ag Ag Ag Ag Ag Ag Sn Sn Ag Ag Ag Ag Ag Ag Sn", "substrate_atoms": 40, "positions_from_the_learned_potential_A": [[-7.43, -11.17, 6.77], [-5.57, -9.3, 9.12], [-7.43, -11.15, 11.84], [-5.37, -9.2, 14.21], [-7.63, -11.28, 16.63], [-7.43, -7.45, 6.77], [-5.57, -5.58, 9.12], [-7.43, -7.43, 11.84], [-5.31, -5.25, 14.33], [-6.61, -7.49, 17.26], [-7.43, -3.74, 6.77], [-5.57, -1.87, 9.12], [-7.43, -3.72, 11.84], [-5.52, -1.77, 14.45], [-7.29, -3.14, 17.42], [-3.71, -11.17, 6.77], [-9.28, -9.3, 9.12], [-3.72, -11.15, 11.84], [-8.89, -9.46, 14.46], [-3.94, -11.15, 17.27], [-3.71, -7.45, 6.77], [-1.85, -5.58, 9.12], [-3.72, -7.43, 11.84], [-1.39, -5.4, 14.56], [-3.11, -7.65, 16.38], [-3.71, -3.74, 6.77], [-1.85, -1.87, 9.12], [-3.72, -3.72, 11.84], [-1.85, -2.16, 14.3], [-3.45, -3.96, 17.09], [-3.71, -0.02, 6.77], [-5.57, -13.02, 9.12], [-7.43, -14.86, 11.84], [-6.29, -12.92, 14.22], [-4.73, -0.06, 17.35], [-7.43, -0.02, 6.77], [-9.28, -13.02, 9.12], [-3.72, -14.86, 11.84], [-9.98, -13.03, 14.14], [-4.79, -14.82, 16.56], [-0.79, -2.64, 33.55], [-3.11, -4.5, 33.31], [-3.32, -1.7, 32.6], [-5.69, -3.59, 32.6], [-1.94, -3.57, 30.86], [-4.29, -5.45, 30.87], [-2.19, -0.79, 30.02], [-4.51, -2.65, 29.92], [-0.79, -2.65, 28.23], [-3.12, -4.51, 28.17], [-3.34, -1.72, 27.29], [-5.67, -3.58, 27.29], [-1.96, -3.58, 25.59], [-4.27, -5.43, 25.6], [-2.19, -0.79, 24.71], [-4.51, -2.65, 24.65], [-0.79, -2.6, 22.9], [-3.09, -4.55, 22.83], [-3.32, -1.75, 22.07], [-5.66, -3.58, 22.07], [-1.78, -3.63, 20.29], [-3.98, -5.48, 20.15], [-2.23, -1.07, 19.26], [-4.63, -2.6, 19.6], [-5.44, -6.36, 33.55], [-7.76, -8.22, 33.31], [-7.96, -5.42, 32.6], [-2.91, -7.3, 32.6], [-6.58, -7.28, 30.86], [-8.94, -9.16, 30.87], [-6.83, -4.51, 30.02], [-1.72, -6.36, 29.92], [-5.44, -6.37, 28.23], [-7.76, -8.22, 28.17], [-7.99, -5.43, 27.29], [-2.88, -7.3, 27.29], [-6.6, -7.3, 25.59], [-8.92, -9.15, 25.6], [-6.83, -4.51, 24.71], [-1.72, -6.36, 24.65], [-5.3, -6.4, 22.75], [-7.75, -8.25, 23.05], [-7.97, -5.47, 22.15], [-2.6, -7.44, 21.62], [-7.08, -7.61, 20.45], [-9.06, -9.22, 18.9], [-6.58, -4.92, 19.73], [-1.58, -6.12, 18.87], [-2.65, -10.07, 33.55], [-4.97, -11.94, 33.31], [-5.17, -9.13, 32.6], [-7.55, -11.02, 32.6], [-3.8, -11.0, 30.86], [-6.15, -12.88, 30.87], [-4.04, -8.22, 30.02], [-6.36, -10.08, 29.92], [-2.65, -10.08, 28.23], [-4.97, -11.94, 28.17], [-5.2, -9.15, 27.29], [-7.53, -11.01, 27.29], [-3.82, -11.01, 25.59], [-6.13, -12.86, 25.6], [-4.04, -8.22, 24.71], [-6.37, -10.08, 24.65], [-2.6, -10.04, 22.91], [-4.99, -11.92, 22.87], [-5.19, -9.12, 22.03], [-7.5, -10.94, 21.91], [-3.74, -10.94, 20.44], [-6.16, -13.06, 19.18], [-4.23, -8.21, 19.4], [-6.32, -10.15, 19.4], [-7.3, -13.79, 33.55], [-5.9, -0.79, 33.31], [-9.82, -12.85, 32.6], [-4.77, -14.74, 32.6], [-8.44, -14.71, 30.86], [-7.08, -1.73, 30.87], [-8.69, -11.94, 30.02], [-3.58, -13.8, 29.92], [-7.29, -13.8, 28.23], [-5.9, -0.79, 28.17], [-9.84, -12.86, 27.29], [-4.74, -14.73, 27.29], [-8.46, -14.73, 25.59], [-7.06, -1.72, 25.6], [-8.69, -11.94, 24.71], [-3.58, -13.8, 24.65], [-7.25, -13.72, 22.97], [-5.94, -0.77, 22.89], [-9.86, -12.87, 22.08], [-4.87, -14.56, 21.75], [-8.26, -14.63, 20.5], [-7.07, -1.57, 20.31], [-8.71, -11.97, 19.53], [-10.85, -13.75, 19.34]], "relaxed_positions_A": [[-7.43, -11.17, 6.77], [-5.57, -9.3, 9.12], [-7.43, -11.15, 11.84], [-5.64, -9.19, 14.3], [-7.56, -11.23, 16.7], [-7.43, -7.45, 6.77], [-5.57, -5.58, 9.12], [-7.43, -7.43, 11.84], [-5.25, -5.56, 14.45], [-6.98, -7.56, 17.19], [-7.43, -3.74, 6.77], [-5.57, -1.87, 9.12], [-7.43, -3.72, 11.84], [-5.68, -1.93, 14.41], [-7.1, -3.23, 17.37], [-3.71, -11.17, 6.77], [-9.28, -9.3, 9.12], [-3.72, -11.15, 11.84], [-9.28, -9.2, 14.44], [-3.88, -11.08, 17.27], [-3.71, -7.45, 6.77], [-1.85, -5.58, 9.12], [-3.72, -7.43, 11.84], [-1.41, -5.49, 14.49], [-3.4, -7.46, 16.71], [-3.71, -3.74, 6.77], [-1.85, -1.87, 9.12], [-3.72, -3.72, 11.84], [-1.86, -2.05, 14.35], [-3.29, -3.82, 17.1], [-3.71, -0.02, 6.77], [-5.57, -13.02, 9.12], [-7.43, -14.86, 11.84], [-5.59, -12.78, 14.28], [-4.5, -0.01, 17.38], [-7.43, -0.02, 6.77], [-9.28, -13.02, 9.12], [-3.72, -14.86, 11.84], [-9.49, -12.9, 14.35], [-4.62, -14.79, 16.73], [-0.77, -2.53, 33.7], [-3.09, -4.39, 33.47], [-3.29, -1.59, 32.76], [-5.67, -3.48, 32.76], [-1.91, -3.46, 31.02], [-4.26, -5.34, 31.02], [-2.16, -0.68, 30.18], [-4.48, -2.54, 30.08], [-0.77, -2.54, 28.39], [-3.09, -4.4, 28.33], [-3.32, -1.61, 27.45], [-5.64, -3.47, 27.45], [-1.93, -3.47, 25.75], [-4.25, -5.32, 25.75], [-2.16, -0.68, 24.87], [-4.48, -2.54, 24.81], [-0.72, -2.45, 22.99], [-3.04, -4.39, 23.01], [-3.27, -1.63, 22.16], [-5.6, -3.42, 22.16], [-1.69, -3.49, 20.39], [-3.96, -5.23, 20.36], [-2.16, -0.92, 19.47], [-4.58, -2.51, 19.63], [-5.41, -6.25, 33.7], [-7.73, -8.11, 33.47], [-7.94, -5.31, 32.76], [-2.88, -7.19, 32.76], [-6.56, -7.17, 31.02], [-8.91, -9.05, 31.02], [-6.8, -4.4, 30.18], [-1.69, -6.25, 30.08], [-5.41, -6.26, 28.39], [-7.73, -8.11, 28.33], [-7.96, -5.32, 27.45], [-2.86, -7.19, 27.45], [-6.58, -7.19, 25.75], [-8.89, -9.04, 25.75], [-6.8, -4.4, 24.87], [-1.69, -6.26, 24.81], [-5.29, -6.27, 22.87], [-7.72, -8.13, 23.2], [-7.94, -5.36, 22.31], [-2.63, -7.26, 21.83], [-7.11, -7.54, 20.56], [-9.21, -9.12, 19.11], [-6.59, -4.84, 19.89], [-1.63, -6.04, 19.11], [-2.63, -9.96, 33.7], [-4.94, -11.83, 33.47], [-5.15, -9.03, 32.76], [-7.53, -10.91, 32.76], [-3.77, -10.89, 31.02], [-6.12, -12.77, 31.02], [-4.02, -8.11, 30.18], [-6.34, -9.97, 30.08], [-2.62, -9.97, 28.39], [-4.95, -11.83, 28.33], [-5.17, -9.04, 27.45], [-7.5, -10.9, 27.45], [-3.79, -10.9, 25.75], [-6.1, -12.75, 25.75], [-4.02, -8.11, 24.87], [-6.34, -9.97, 24.81], [-2.56, -9.92, 22.97], [-4.92, -11.8, 23.04], [-5.18, -9.03, 22.18], [-7.43, -10.82, 22.06], [-3.78, -10.87, 20.5], [-6.06, -12.94, 19.34], [-4.35, -7.97, 19.65], [-6.31, -10.02, 19.43], [-7.27, -13.68, 33.7], [-5.87, -0.68, 33.47], [-9.79, -12.74, 32.76], [-4.74, -14.63, 32.76], [-8.41, -14.6, 31.02], [-7.05, -1.62, 31.02], [-8.66, -11.83, 30.18], [-3.55, -13.69, 30.08], [-7.27, -13.69, 28.39], [-5.88, -0.68, 28.33], [-9.82, -12.75, 27.45], [-4.72, -14.62, 27.45], [-8.43, -14.62, 25.75], [-7.03, -1.61, 25.75], [-8.66, -11.83, 24.87], [-3.55, -13.69, 24.81], [-7.19, -13.61, 23.06], [-5.88, -0.63, 23.02], [-9.81, -12.75, 22.19], [-4.78, -14.43, 21.85], [-8.23, -14.53, 20.57], [-7.0, -1.48, 20.37], [-8.62, -11.83, 19.69], [-10.74, -13.62, 19.42]], "largest_force_eV_per_A": 0.065}, "notes_on_the_results": {"warnings": ["The joined cell has rearranged, moving an atom of Ag in Ag₃Sn by 1.4 Å, and another search could end elsewhere."]}, "run_times": ["structure search with the learned potential PET-MAD and D3 (136 atoms): 202 s on 16 vCPUs (AMD EPYC).", "r²SCAN+rVV10 relaxation of a slab in our DFT code, 3 runs (40 to 136 atoms): 154 to 1,983 s each on 16 vCPUs (AMD EPYC, Intel Xeon).", "r²SCAN+rVV10 single point of a slab in our DFT code, 3 runs (40 to 136 atoms): 64 to 582 s each on 16 vCPUs (AMD EPYC, Intel Xeon)."]}